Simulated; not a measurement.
{"formula": "Ca2CoIr3Ge4", "space_group": "P-4m2", "property": "magnetic moments under pressure", "method": {"name": "r²SCAN, from cells of slightly less and more volume with the shape and atoms relaxed, at 0 K", "program": "dft", "known_error": "In our tests of r²SCAN on three strongly magnetic metals, the net moment's fall with pressure was within 12% of the measured one in two of them, but three times too small in YFe₂, and in 29 crystals whose d ln m/d ln V was 1 or more, another meta-GGA found no magnetic order in half, and typically differed by a factor of two in the rest."}, "notes": ["The values leave out spin–orbit coupling.", "The remaining notes are on the crystal's structure and ground state.", "r²SCAN puts the magnetic metals Cr, Fe and Co too low in energy beside many of their compounds, so one that has been made can seem unstable, most of all where that element is among its competing phases."], "caution": "The crystal's structure or ground state is in some doubt; see the notes after the results.", "structure": {"cell": {"a": 4.148, "c": 10.222}, "sites": [["Ca", "2g", 0, 0.5, 0.2451], ["Co", "1a", 0, 0, 0], ["Ir", "1b", 0.5, 0.5, 0], ["Ir", "2g", 0, 0.5, 0.6319], ["Ge", "1c", 0.5, 0.5, 0.5], ["Ge", "1d", 0, 0, 0.5], ["Ge", "2g", 0, 0.5, 0.8755]], "relaxed_in": "r²SCAN", "starting_structure": "a calculated one from the Alexandria database"}, "values": {"log_moment_slope_with_log_volume": 13.9, "hydrostatic_bulk_modulus_GPa": 129}, "ground_state": {"method": "r²SCAN", "program": "dft", "energy_above_hull_meV_per_atom": 68, "magnetic_order": "antiferromagnetic"}, "notes_on_the_results": {"notes": ["With 2% less and more volume (steps of 0.02 in ln V), and the shape and atoms relaxed, in the same magnetic order, the pressure changes by +2.71 and −2.47 GPa, which is a bulk modulus of 129 GPa. Each 1% of volume changes a by 0.40% and c by 0.19%.", "The integral of the spin density's size, which is 0.10 μB per atom, changes by −32.34% when squeezed and by +23.25% when stretched, so d ln m/d ln V is 13.90.", "The remaining notes are on the crystal's structure and ground state.", "Only some starts reach its moments, and DFT often gives such a metal moments that the real one lacks, so this one's may not be real.", "In its magnetic order, a distortion strains the crystal by up to 0.3% and shifts atoms by up to 0.01 Å, which is averaged out in the structure that is given."]}, "run_times": {"this_property": ["r²SCAN relaxation in a fixed cell, 7 runs (20 atoms, 270 k-points, spin-polarised): from 1.7 min (2 steps) to 4.9 min (3 steps) on 16 vCPUs (Intel Xeon), summing to 23 min."]}}